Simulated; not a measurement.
{"formula": "MgIn2O4", "space_group": "Cm", "property": "electric field gradients and quadrupole couplings", "method": {"name": "r²SCAN", "program": "dft", "known_error": "In our tests on 74 crystals, 83 quadrupole couplings of various elements lay typically 10% from the measured ones, and within 25% four times in five, though small ones can be far off."}, "notes": ["The gradients are for atoms at rest. Vzz is the tensor's principal value of largest size. A coupling is the size of eQVzz/h, for the isotope's tabulated quadrupole moment Q (Stone, IAEA, INDC(NDS)-0833, 2021). A site's number counts its element's sites in the structure's order.", "Spin–orbit coupling is left out, which can move the gradients at and beside In. In our tests it moved some heavy elements' by next to nothing, and Bi's in Bi₂Se₃ by over half.", "The remaining notes are on the crystal's structure and ground state.", "The gap of an oxide of Zn, Cd, In or tetravalent Sn in r²SCAN is often half the real one."], "caution": "Some of these results are doubtful; see the notes after them.", "values": {"sites": {"Mg1": {"Vzz_1e21_V_per_m2": -0.153, "asymmetry": 0.54, "isotope": "25Mg", "quadrupole_coupling_size_MHz": 0.738, "highest_NQR_line_MHz": 0.211}, "Mg2": {"Vzz_1e21_V_per_m2": -0.13, "asymmetry": 0.29, "isotope": "25Mg", "quadrupole_coupling_size_MHz": 0.628, "highest_NQR_line_MHz": 0.185}, "Mg3": {"Vzz_1e21_V_per_m2": 0.139, "asymmetry": 0.58, "isotope": "25Mg", "quadrupole_coupling_size_MHz": 0.669, "highest_NQR_line_MHz": 0.19}, "Mg4": {"Vzz_1e21_V_per_m2": 0.132, "asymmetry": 0.49, "isotope": "25Mg", "quadrupole_coupling_size_MHz": 0.638, "highest_NQR_line_MHz": 0.183}, "Mg5": {"Vzz_1e21_V_per_m2": -0.135, "asymmetry": 0.0, "isotope": "25Mg", "quadrupole_coupling_size_MHz": 0.651, "highest_NQR_line_MHz": 0.195}, "Mg6": {"Vzz_1e21_V_per_m2": -0.135, "asymmetry": 0.06, "isotope": "25Mg", "quadrupole_coupling_size_MHz": 0.651, "highest_NQR_line_MHz": 0.195}, "Mg7": {"Vzz_1e21_V_per_m2": -0.132, "asymmetry": 0.01, "isotope": "25Mg", "quadrupole_coupling_size_MHz": 0.637, "highest_NQR_line_MHz": 0.191}, "Mg8": {"Vzz_1e21_V_per_m2": -0.089, "asymmetry": 0.72, "isotope": "25Mg", "quadrupole_coupling_size_MHz": 0.428, "highest_NQR_line_MHz": 0.119}, "Mg9": {"Vzz_1e21_V_per_m2": -0.112, "asymmetry": 0.35, "isotope": "25Mg", "quadrupole_coupling_size_MHz": 0.541, "highest_NQR_line_MHz": 0.159}, "Mg10": {"Vzz_1e21_V_per_m2": -0.125, "asymmetry": 0.15, "isotope": "25Mg", "quadrupole_coupling_size_MHz": 0.601, "highest_NQR_line_MHz": 0.179}, "In1": {"Vzz_1e21_V_per_m2": -3.53, "asymmetry": 0.98, "isotope": "115In", "quadrupole_coupling_size_MHz": 65.9, "highest_NQR_line_MHz": 10.1}, "In2": {"Vzz_1e21_V_per_m2": -2.73, "asymmetry": 0.77, "Vzz_axis": "along b", "isotope": "115In", "quadrupole_coupling_size_MHz": 51.0, "highest_NQR_line_MHz": 8.08}, "In3": {"Vzz_1e21_V_per_m2": -2.97, "asymmetry": 0.68, "Vzz_axis": "along b", "isotope": "115In", "quadrupole_coupling_size_MHz": 55.4, "highest_NQR_line_MHz": 8.88}, "In4": {"Vzz_1e21_V_per_m2": 3.14, "asymmetry": 0.45, "Vzz_axis": "at 82° to its shortest bond (to O)", "isotope": "115In", "quadrupole_coupling_size_MHz": 58.6, "highest_NQR_line_MHz": 9.61}, "In5": {"Vzz_1e21_V_per_m2": -2.97, "asymmetry": 0.79, "Vzz_axis": "along b", "isotope": "115In", "quadrupole_coupling_size_MHz": 55.4, "highest_NQR_line_MHz": 8.75}, "In6": {"Vzz_1e21_V_per_m2": -3.11, "asymmetry": 0.79, "Vzz_axis": "along b", "isotope": "115In", "quadrupole_coupling_size_MHz": 58.1, "highest_NQR_line_MHz": 9.16}, "In7": {"Vzz_1e21_V_per_m2": -2.74, "asymmetry": 0.73, "Vzz_axis": "along b", "isotope": "115In", "quadrupole_coupling_size_MHz": 51.2, "highest_NQR_line_MHz": 8.15}, "In8": {"Vzz_1e21_V_per_m2": 4.19, "asymmetry": 0.72, "Vzz_axis": "towards a neighbouring O", "isotope": "115In", "quadrupole_coupling_size_MHz": 78.2, "highest_NQR_line_MHz": 12.5}, "In9": {"Vzz_1e21_V_per_m2": -2.63, "asymmetry": 0.8, "Vzz_axis": "along b", "isotope": "115In", "quadrupole_coupling_size_MHz": 49.1, "highest_NQR_line_MHz": 7.75}, "In10": {"Vzz_1e21_V_per_m2": -3.2, "asymmetry": 0.82, "Vzz_axis": "along b", "isotope": "115In", "quadrupole_coupling_size_MHz": 59.7, "highest_NQR_line_MHz": 9.39}, "In11": {"Vzz_1e21_V_per_m2": -3.83, "asymmetry": 0.29, "Vzz_axis": "at 21° to its shortest bond (to O)", "isotope": "115In", "quadrupole_coupling_size_MHz": 71.5, "highest_NQR_line_MHz": 11.8}, "In12": {"Vzz_1e21_V_per_m2": -3.88, "asymmetry": 0.28, "Vzz_axis": "at 21° to its shortest bond (to O)", "isotope": "115In", "quadrupole_coupling_size_MHz": 72.5, "highest_NQR_line_MHz": 12.0}, "In13": {"Vzz_1e21_V_per_m2": -3.86, "asymmetry": 0.28, "Vzz_axis": "at 20° to its shortest bond (to O)", "isotope": "115In", "quadrupole_coupling_size_MHz": 72.0, "highest_NQR_line_MHz": 11.9}, "In14": {"Vzz_1e21_V_per_m2": -4.04, "asymmetry": 0.33, "Vzz_axis": "at 17° to its shortest bond (to O)", "isotope": "115In", "quadrupole_coupling_size_MHz": 75.3, "highest_NQR_line_MHz": 12.4}, "In15": {"Vzz_1e21_V_per_m2": 3.12, "asymmetry": 0.87, "Vzz_axis": "at 79° to its shortest bond (to O)", "isotope": "115In", "quadrupole_coupling_size_MHz": 58.2, "highest_NQR_line_MHz": 9.07}, "O1": {"Vzz_1e21_V_per_m2": -3.3, "asymmetry": 0.05, "isotope": "17O", "quadrupole_coupling_size_MHz": 2.05, "highest_NQR_line_MHz": 0.613}, "O2": {"Vzz_1e21_V_per_m2": 5.06, "asymmetry": 0.68, "isotope": "17O", "quadrupole_coupling_size_MHz": 3.13, "highest_NQR_line_MHz": 0.874}, "O3": {"Vzz_1e21_V_per_m2": 5.26, "asymmetry": 0.66, "isotope": "17O", "quadrupole_coupling_size_MHz": 3.26, "highest_NQR_line_MHz": 0.911}, "O4": {"Vzz_1e21_V_per_m2": 5.05, "asymmetry": 0.69, "isotope": "17O", "quadrupole_coupling_size_MHz": 3.13, "highest_NQR_line_MHz": 0.871}, "O5": {"Vzz_1e21_V_per_m2": 5.15, "asymmetry": 0.66, "isotope": "17O", "quadrupole_coupling_size_MHz": 3.19, "highest_NQR_line_MHz": 0.892}, "O6": {"Vzz_1e21_V_per_m2": 0.21, "asymmetry": 0.72, "isotope": "17O", "quadrupole_coupling_size_MHz": 0.128, "highest_NQR_line_MHz": 0.035}, "O7": {"Vzz_1e21_V_per_m2": 5.14, "asymmetry": 0.65, "isotope": "17O", "quadrupole_coupling_size_MHz": 3.18, "highest_NQR_line_MHz": 0.891}, "O8": {"Vzz_1e21_V_per_m2": 5.06, "asymmetry": 0.72, "isotope": "17O", "quadrupole_coupling_size_MHz": 3.13, "highest_NQR_line_MHz": 0.868}, "O9": {"Vzz_1e21_V_per_m2": 5.08, "asymmetry": 0.67, "isotope": "17O", "quadrupole_coupling_size_MHz": 3.14, "highest_NQR_line_MHz": 0.878}, "O10": {"Vzz_1e21_V_per_m2": 5.06, "asymmetry": 0.69, "isotope": "17O", "quadrupole_coupling_size_MHz": 3.13, "highest_NQR_line_MHz": 0.871}, "O11": {"Vzz_1e21_V_per_m2": 4.38, "asymmetry": 0.0, "isotope": "17O", "quadrupole_coupling_size_MHz": 2.71, "highest_NQR_line_MHz": 0.813}, "O12": {"Vzz_1e21_V_per_m2": 5.05, "asymmetry": 0.68, "isotope": "17O", "quadrupole_coupling_size_MHz": 3.13, "highest_NQR_line_MHz": 0.872}, "O13": {"Vzz_1e21_V_per_m2": 5.11, "asymmetry": 0.66, "isotope": "17O", "quadrupole_coupling_size_MHz": 3.17, "highest_NQR_line_MHz": 0.885}, "O14": {"Vzz_1e21_V_per_m2": 5.08, "asymmetry": 0.69, "isotope": "17O", "quadrupole_coupling_size_MHz": 3.15, "highest_NQR_line_MHz": 0.877}, "O15": {"Vzz_1e21_V_per_m2": 5.12, "asymmetry": 0.66, "isotope": "17O", "quadrupole_coupling_size_MHz": 3.17, "highest_NQR_line_MHz": 0.888}, "O16": {"Vzz_1e21_V_per_m2": 6.07, "asymmetry": 0.51, "isotope": "17O", "quadrupole_coupling_size_MHz": 3.76, "highest_NQR_line_MHz": 1.08}, "O17": {"Vzz_1e21_V_per_m2": 5.16, "asymmetry": 0.66, "isotope": "17O", "quadrupole_coupling_size_MHz": 3.2, "highest_NQR_line_MHz": 0.895}, "O18": {"Vzz_1e21_V_per_m2": 5.08, "asymmetry": 0.66, "isotope": "17O", "quadrupole_coupling_size_MHz": 3.14, "highest_NQR_line_MHz": 0.879}, "O19": {"Vzz_1e21_V_per_m2": 5.17, "asymmetry": 0.71, "isotope": "17O", "quadrupole_coupling_size_MHz": 3.2, "highest_NQR_line_MHz": 0.888}, "O20": {"Vzz_1e21_V_per_m2": 5.04, "asymmetry": 0.69, "isotope": "17O", "quadrupole_coupling_size_MHz": 3.12, "highest_NQR_line_MHz": 0.87}, "O21": {"Vzz_1e21_V_per_m2": 6.53, "asymmetry": 0.61, "isotope": "17O", "quadrupole_coupling_size_MHz": 4.04, "highest_NQR_line_MHz": 1.14}, "O22": {"Vzz_1e21_V_per_m2": 6.51, "asymmetry": 0.61, "isotope": "17O", "quadrupole_coupling_size_MHz": 4.03, "highest_NQR_line_MHz": 1.14}, "O23": {"Vzz_1e21_V_per_m2": 6.54, "asymmetry": 0.61, "isotope": "17O", "quadrupole_coupling_size_MHz": 4.05, "highest_NQR_line_MHz": 1.14}, "O24": {"Vzz_1e21_V_per_m2": 6.47, "asymmetry": 0.63, "isotope": "17O", "quadrupole_coupling_size_MHz": 4.0, "highest_NQR_line_MHz": 1.13}, "O25": {"Vzz_1e21_V_per_m2": 6.54, "asymmetry": 0.64, "isotope": "17O", "quadrupole_coupling_size_MHz": 4.05, "highest_NQR_line_MHz": 1.14}, "O26": {"Vzz_1e21_V_per_m2": 6.47, "asymmetry": 0.62, "isotope": "17O", "quadrupole_coupling_size_MHz": 4.01, "highest_NQR_line_MHz": 1.13}, "O27": {"Vzz_1e21_V_per_m2": 5.86, "asymmetry": 0.6, "isotope": "17O", "quadrupole_coupling_size_MHz": 3.63, "highest_NQR_line_MHz": 1.03}, "O28": {"Vzz_1e21_V_per_m2": 6.53, "asymmetry": 0.62, "isotope": "17O", "quadrupole_coupling_size_MHz": 4.04, "highest_NQR_line_MHz": 1.14}, "O29": {"Vzz_1e21_V_per_m2": 6.6, "asymmetry": 0.6, "isotope": "17O", "quadrupole_coupling_size_MHz": 4.09, "highest_NQR_line_MHz": 1.15}, "O30": {"Vzz_1e21_V_per_m2": -3.25, "asymmetry": 0.15, "isotope": "17O", "quadrupole_coupling_size_MHz": 2.01, "highest_NQR_line_MHz": 0.6}}}, "structure": {"cell": {"a": 10.82, "b": 6.356, "c": 25.833, "beta": 98.26}, "sites": [["Mg", "2a", 0, 0, 0], ["Mg", "2a", 0.002, 0, 0.4984], ["Mg", "2a", 0.0722, 0, 0.7251], ["Mg", "2a", 0.1995, 0, 0.5983], ["Mg", "2a", 0.2004, 0, 0.0998], ["Mg", "2a", 0.4008, 0, 0.1996], ["Mg", "2a", 0.6013, 0, 0.2993], ["Mg", "2a", 0.5995, 0, 0.8013], ["Mg", "2a", 0.8017, 0, 0.399], ["Mg", "2a", 0.7997, 0, 0.9007], ["In", "2a", 0.1275, 0, 0.8735], ["In", "2a", 0.2729, 0, 0.3254], ["In", "2a", 0.3309, 0, 0.4736], ["In", "2a", 0.4019, 0, 0.7017], ["In", "2a", 0.4711, 0, 0.9265], ["In", "2a", 0.5287, 0, 0.0736], ["In", "2a", 0.6737, 0, 0.5247], ["In", "2a", 0.7327, 0, 0.6757], ["In", "2a", 0.8719, 0, 0.1257], ["In", "2a", 0.9296, 0, 0.2732], ["In", "4b", 0.0518, 0.25, 0.399], ["In", "4b", 0.1508, 0.2501, 0.1995], ["In", "4b", 0.2497, 0.2496, 1], ["In", "4b", 0.3491, 0.2505, 0.8009], ["In", "4b", 0.4545, 0.2544, 0.5988], ["O", "2a", 0.052, 0, 0.6454], ["O", "2a", 0.0634, 0, 0.1503], ["O", "2a", 0.1395, 0, 0.4487], ["O", "2a", 0.1483, 0, 0.9551], ["O", "2a", 0.2525, 0, 0.2443], ["O", "2a", 0.2565, 0, 0.7516], ["O", "2a", 0.3372, 0, 0.0496], ["O", "2a", 0.3528, 0, 0.5552], ["O", "2a", 0.451, 0, 0.8453], ["O", "2a", 0.4645, 0, 0.3498], ["O", "2a", 0.5421, 0, 0.6475], ["O", "2a", 0.5492, 0, 0.155], ["O", "2a", 0.6535, 0, 0.4437], ["O", "2a", 0.6625, 0, 0.9509], ["O", "2a", 0.7382, 0, 0.2491], ["O", "2a", 0.7463, 0, 0.7557], ["O", "2a", 0.8514, 0, 0.0447], ["O", "2a", 0.865, 0, 0.5488], ["O", "2a", 0.9357, 0, 0.8505], ["O", "2a", 0.9502, 0, 0.3545], ["O", "4b", 0.0055, 0.2743, 0.2482], ["O", "4b", 0.0986, 0.2253, 0.5499], ["O", "4b", 0.1045, 0.2256, 0.0487], ["O", "4b", 0.1974, 0.2742, 0.3508], ["O", "4b", 0.2041, 0.2753, 0.8495], ["O", "4b", 0.2965, 0.2259, 0.1513], ["O", "4b", 0.3042, 0.2287, 0.6462], ["O", "4b", 0.3957, 0.274, 0.9519], ["O", "4b", 0.4064, 0.2737, 0.4477], ["O", "4b", 0.4963, 0.2367, 0.7521]], "relaxed_in": "r²SCAN", "starting_structure": "a calculated one from the Materials Project"}, "ground_state": {"method": "r²SCAN", "program": "dft", "energy_above_hull_meV_per_atom": 35, "magnetic_order": "none"}, "notes_on_the_results": {"notes": ["By Löwdin's projections, In12's p orbital along the axis of Vzz holds 0.44 electrons, and the two across it 0.40 each on average; In14's p orbital along the axis of Vzz holds 0.43 electrons, and the two across it 0.41 each on average; In8's p orbital along the axis of Vzz holds 0.38 electrons, and the two across it 0.38 each on average. These counts move charge from anions to cations, so they compare only between sites with like neighbours, and to about 0.03 electron. In our tests an imbalance of under 0.2 electron followed the gradient poorly.", "Where the asymmetry is near 1, Vzz's sign and axis say little."]}, "run_times": {"this_property": ["r²SCAN single point with electric field gradients (70 atoms, 48 k-points): 50 s on 16 vCPUs (AMD EPYC).", "r²SCAN single point (70 atoms, 48 k-points): 96 s on 16 vCPUs (Intel Xeon).", "Together these used 39 vCPU-minutes."]}}